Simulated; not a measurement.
{"formula": "Ba4Ag4Si2Te9", "space_group": "Pbam", "property": "relaxed structure and formation energy", "method": {"name": "r²SCAN+rVV10", "program": "dft", "known_error": "On compounds with a large volume per atom in our tests, it missed measured formation enthalpies by 0.06 eV per atom and volumes by 1.7% on average. Its competing phases and elements may have used one too. Put on one zero, their energies agreed within 0.13 meV per atom in nine of ten, but about one magnetic run in fifty ended in another state."}, "notes": ["A learned potential took the relaxation's first steps, and DFT finished it. No distortion of lower symmetry was looked for, except any that an order of spins or orbitals brings, so the crystal may be unstable against one.", "The values with spin–orbit coupling rest on a further run, with no atom moved. All the others leave it out.", "The hull is built from a list of measured and predicted phases of these elements, in the same method. Most of those were relaxed by a learned potential and then loosely by DFT, which in a few left the potential's cell as it was.", "In our tests the cohesive energies of 22 transition metals missed by 0.4 eV per atom on average, and a compound carries its elements' errors in proportion.", "A label such as Ag1 counts that element's sites, in the structure's order.", "Our list of phases has no other structure of this formula, so none was compared.", "r²SCAN+rVV10 puts Cu's and Ag's filled d levels too high, so such a compound's gap is typically 0.6 to 1.1 eV too narrow, and can close."], "caution": "Some of these results are doubtful; see the notes after them.", "structure": {"cell": {"a": 8.658, "b": 13.598, "c": 10.249}, "sites": [["Ag", "4e", 0, 0, 0.1386], ["Ag", "4g", 0.2333, 0.1212, 0], ["Ba", "8i", 0.1186, 0.3246, 0.2407], ["Si", "4h", 0.078, 0.07, 0.5], ["Te", "2c", 0, 0.5, 0], ["Te", "4g", 0.0835, 0.8129, 0], ["Te", "4h", 0.0979, 0.785, 0.5], ["Te", "8i", 0.2448, 0.0632, 0.298]], "relaxed_in": "r²SCAN+rVV10", "before_relaxation": {"source": "a calculated one from the Open Quantum Materials Database", "space_group": "Pbam", "cell": {"a": 8.726, "b": 13.72, "c": 10.308}, "sites": [["Ag", "4e", 0, 0, 0.1406], ["Ag", "4g", 0.237, 0.1247, 0], ["Ba", "8i", 0.1201, 0.3245, 0.2408], ["Si", "4h", 0.0782, 0.0699, 0.5], ["Te", "2c", 0, 0.5, 0], ["Te", "4g", 0.0818, 0.813, 0], ["Te", "4h", 0.0971, 0.7842, 0.5], ["Te", "8i", 0.2459, 0.0634, 0.2973]]}}, "values": {"formation_energy_eV_per_atom": -1.002, "energy_above_hull_meV_per_atom": 0, "cohesive_energy_eV_per_atom": 3.83, "band_gap_eV": 0.62, "gap_is_direct": false, "least_direct_gap_eV": 1.01, "density_g_per_cm3": 6.01, "volume_Å3_per_atom": 31.75, "magnetic_order": "none", "formation_energy_with_spin_orbit_eV_per_atom": -0.995, "band_gap_with_spin_orbit_eV": 0.6, "least_direct_gap_with_spin_orbit_eV": 0.94, "dimensions_of_bonding": 3, "is_polar": false, "nearest_neighbours_Å": {"Si–Si": 2.33, "Si–Te": 2.49, "Ag–Te": 2.81, "Ba–Te": 3.5}, "neighbours": {"Ag1": "4 Te (2 at 2.81 and 2 at 3.00 Å) and 3 Ag (1 at 2.84 and 2 at 2.97 Å) [AgTe₄ tetrahedron, angles 101 to 123°]", "Ag2": "5 Te at 2.84 to 3.16 Å and 2 Ag at 2.97 Å", "Ba": "8 Te at 3.50 to 3.76 Å", "Si": "1 Si at 2.33 Å and 3 Te (1 at 2.49 and 2 at 2.53 Å) [SiTe₃, with angles of 110 and 112°]", "Te1": "2 Ag at 2.84 Å (180° apart) and 4 Ba at 3.58 Å", "Te2": "4 Ag (1 at 2.89, 2 at 3.00 and 1 at 3.05 Å) and 4 Ba (2 at 3.56 and 2 at 3.57 Å)", "Te3": "1 Si at 2.49 Å and 4 Ba (2 at 3.58 and 2 at 3.66 Å)", "Te4": "1 Si at 2.53 Å, 2 Ag at 2.81 and 3.16 Å and 3 Ba (1 at 3.50, 1 at 3.63 and 1 at 3.76 Å)"}, "shortest_distances_of_other_pairs_Å": {"Ag–Ba": 3.84, "Ag–Si": 3.88}, "lowest_mixture_of_other_formulas": [{"formula": "BaAg2Te2", "space_group": "Pnma", "share_of_atoms": 0.526, "formation_energy_eV_per_atom": -0.917, "structure_is_from": "the Materials Project"}, {"formula": "Ba2Si2Te5", "space_group": "Pna2_1", "share_of_atoms": 0.474, "formation_energy_eV_per_atom": -1.046, "structure_is_by_analogy": true}], "energy_above_that_mixture_meV_per_atom": -24}, "notes_on_the_results": {"notes": ["With a gap as narrow as this crystal's, r²SCAN+rVV10 can put the wrong valley lowest, as it does in Ge.", "Through its 4 Te, Ag1 shares edges with 3 Ag and 4 Ba, and corners with 2 Ag (Ag–Te–Ag 148°), 6 Ba and 2 Si. Through its 5 Te, Ag2 shares faces with 4 Ba, edges with 2 Ag and 2 Ba, and corners with 5 Ag (Ag–Te–Ag 139 to 180°), 2 Ba and 2 Si. Through its 8 Te, Ba shares faces with 2 Ag and 4 Ba, edges with 3 Ag, 1 Ba and 1 Si, and corners with 4 Ag, 7 Ba and 3 Si. Through its 3 Te, Si shares edges with 2 Ba, and corners with 4 Ag and 6 Ba.", "The formation energy is relative to fcc Ag, bcc Ba, diamond Si and trigonal Te.", "The relaxed crystal is itself among the listed phases, one from OQMD.", "No moments survive from a start with parallel spins.", "The band gap is indirect, from the zone-boundary point k = (0, 0, 0.5) to a point near k = (0.25, 0, 0). The least direct gap lies at Γ. Here k is in the reciprocal axes of the conventional cell."]}, "run_times": {"relaxation_and_ground_state": ["The learned potential PET-MAD, first guess at the structure, which DFT may not use (38 atoms): 13 s on 4 vCPUs (Intel Xeon).", "r²SCAN+rVV10 single point, 2 runs (38 atoms): 33 s (12 k-points) and 45 s (8 k-points, spin-polarised) on 4 vCPUs (Intel Xeon 6975P-C).", "r²SCAN+rVV10 single point, 2 runs (38 atoms): 20 s (36 k-points) and 39 s (64 k-points) on 16 vCPUs (AMD EPYC).", "r²SCAN+rVV10 relaxation (38 atoms, 24 k-points, 5 steps): 41 s on 16 vCPUs (AMD EPYC).", "r²SCAN+rVV10 single point with band energies (38 atoms, 24 k-points, bands at 44 k-points): 53 s on 16 vCPUs (AMD EPYC).", "r²SCAN+rVV10 single point with band energies (38 atoms, 24 k-points, bands at 15 k-points): 4.5 min on 4 vCPUs (Intel Xeon Platinum 8259CL).", "r²SCAN+rVV10+SOC single point with band energies (38 atoms, 12 k-points, bands at 14 k-points): 6 s on one H100 GPU.", "Together these used 65 vCPU-minutes and 6 s of an H100."]}}